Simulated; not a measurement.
{"formula": "Fr2AuI7", "space_group": "I4/mmm", "property": "electric field gradients and quadrupole couplings", "method": {"name": "r²SCAN+rVV10", "program": "dft", "known_error": "These runs use's own PAW data, which differ from the ground state's."}, "notes": ["The gradients are for atoms at rest. Vzz is the tensor's principal value of largest size. A coupling is the size of eQVzz/h, for the isotope's tabulated quadrupole moment Q (Stone, IAEA, INDC(NDS)-0833, 2021). A site's number counts its element's sites in the structure's order.", "Spin–orbit coupling is left out, which can move the gradients at and beside Au and I. In our tests it moved some heavy elements' by next to nothing, and Bi's in Bi₂Se₃ by over half.", "We haven't compared a gradient at Fr with measurement, so the known error doesn't cover it.", "The remaining notes are on the crystal's structure and ground state.", "Nearly all the compounds of Fr from which the hull is built are copies of like elements' compounds, so a missing competing phase is likelier than usual.", "With spin–orbit coupling a gap in r²SCAN+rVV10 is usually too narrow, so it needn't be nearer the real one than the gap without."], "caution": "The crystal's structure or ground state is in some doubt; see the notes after the results.", "structure": {"cell": {"a": 8.642, "c": 12.354}, "sites": [["Fr", "4d", 0, 0.5, 0.25], ["Au", "2a", 0, 0, 0], ["I", "2b", 0, 0, 0.5], ["I", "4e", 0, 0, 0.2641], ["I", "8h", 0.2186, 0.2186, 0]], "relaxed_in": "r²SCAN+rVV10", "starting_structure": "a guess, made by putting other elements into another crystal's structure, with its cell estimated from like compounds, by learned potentials and a fit to DFT's volumes"}, "values": {"sites": {"Fr": {"Vzz_1e21_V_per_m2": -0.111, "asymmetry": 0.0}, "Au": {"Vzz_1e21_V_per_m2": 12.6, "asymmetry": 0.0, "Vzz_axis": "along c", "isotope": "197Au", "quadrupole_coupling_size_MHz": 167, "highest_NQR_line_MHz": 83.7}, "I1": {"Vzz_1e21_V_per_m2": 115, "asymmetry": 0.0, "isotope": "127I", "quadrupole_coupling_size_MHz": 1915, "highest_NQR_line_MHz": 574}, "I2": {"Vzz_1e21_V_per_m2": 72.5, "asymmetry": 0.0, "isotope": "127I", "quadrupole_coupling_size_MHz": 1205, "highest_NQR_line_MHz": 362}, "I3": {"Vzz_1e21_V_per_m2": 80.1, "asymmetry": 0.1, "isotope": "127I", "quadrupole_coupling_size_MHz": 1332, "highest_NQR_line_MHz": 399}}}, "ground_state": {"method": "r²SCAN+rVV10", "program": "dft", "energy_above_hull_meV_per_atom": 18, "magnetic_order": "none"}, "notes_on_the_results": {"notes": ["By Löwdin's projections in the DFT code, Au's d orbitals hold 9.53 electrons, and dxy + dx²−y² − (dxz + dyz)/2 − dz² is −0.31, with z along the axis of Vzz. These counts move charge from anions to cations, so they compare only between sites with like neighbours, and to about 0.03 electron. A positive imbalance makes Vzz more positive, but uneven p orbitals, which aren't counted, often outweigh it.", "The gradient at Au is less sure than the known error says. Those of linear gold(I) were 11 to 38% too small, and those of square-planar gold(III) up to 1.9 mm/s off, most of all where the measured one is near zero.", "The remaining notes are on the crystal's structure and ground state.", "In our tests on compounds of Rh, Ir, Pd, Pt or Au with oxygen or a halogen, so narrow a gap in r²SCAN+rVV10 was typically 45 to 65% narrower than HSE06's, which may itself be too wide."]}, "run_times": {"this_property": ["r²SCAN+rVV10 single point with electric field gradients (10 atoms, 5×5×5 k-mesh): 40 s on 4 vCPUs (Intel Xeon).", "r²SCAN+rVV10 single point (10 atoms, 5×5×5 k-mesh): 40 s on 4 vCPUs (Intel Xeon).", "Together these used 5.3 vCPU-minutes."]}}